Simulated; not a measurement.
{"formula": "PdAg6Zn10", "space_group": "P-31m", "property": "relaxed structure and formation energy", "method": {"name": "r²SCAN", "program": "dft", "known_error": "On alloys and other crystals with few anions or none in our tests, it missed measured formation enthalpies by 0.05 eV per atom and volumes by 1.5% on average. Its competing phases and elements may have used any of our builds. Put on one zero, their energies agreed within 0.13 meV per atom in nine of ten, but about one magnetic run in fifty ended in another state."}, "notes": ["A learned potential took the relaxation's first steps, and DFT finished it. No distortion of lower symmetry was looked for, except any that an order of spins or orbitals brings, so the crystal may be unstable against one.", "The hull is built from a list of measured and predicted phases of these elements, in the same method. Most of those were relaxed by a learned potential and then loosely by DFT, which in a few left the potential's cell as it was.", "In our tests the cohesive energies of 22 transition metals missed by 0.4 eV per atom on average, and a compound carries its elements' errors in proportion.", "The states at the Fermi level are averaged over about 0.1 eV.", "A label such as Zn1 counts that element's sites, in the structure's order.", "The formation energy is relative to fcc Pd (ferromagnetic in r²SCAN, unlike the real metal; the moments lower that metal by about 10 meV per Pd atom), fcc Ag and hcp Zn.", "Our list of phases has no other structure of this formula, so none was compared."], "structure": {"cell": {"a": 7.624, "c": 5.269}, "sites": [["Pd", "1a", 0, 0, 0], ["Ag", "6k", 0.3774, 0, 0.2077], ["Zn", "2c", "1/3", "2/3", 0], ["Zn", "2d", "1/3", "2/3", 0.5], ["Zn", "6k", 0.2649, 0, 0.6871]], "relaxed_in": "r²SCAN", "before_relaxation": {"source": "a calculated one from the Alexandria database", "space_group": "P-31m", "cell": {"a": 7.761, "c": 5.309}, "sites": [["Pd", "1a", 0, 0, 0], ["Ag", "6k", 0.3785, 0, 0.2092], ["Zn", "2c", "1/3", "2/3", 0], ["Zn", "2d", "1/3", "2/3", 0.5], ["Zn", "6k", 0.2627, 0, 0.6889]]}}, "values": {"formation_energy_eV_per_atom": -0.033, "energy_above_hull_meV_per_atom": 95, "cohesive_energy_eV_per_atom": 2.15, "band_gap_eV": 0.0, "states_at_fermi_level_per_eV_per_atom": 0.23, "unenhanced_sommerfeld_coefficient_mJ_per_K2_per_mol_of_atoms": 0.54, "density_g_per_cm3": 8.81, "volume_Å3_per_atom": 15.6, "magnetic_order": "none", "dimensions_of_bonding": 3, "is_polar": false, "nearest_neighbours_Å": {"Pd–Zn": 2.61, "Ag–Zn": 2.62, "Zn–Zn": 2.63}, "neighbours": {"Pd": "6 Zn at 2.61 Å and 6 Ag at 3.08 Å", "Ag": "9 Zn at 2.62 to 2.87 Å, 1 Ag at 2.88 Å and 1 Pd at 3.08 Å", "Zn1": "6 Ag at 2.63 Å and 2 Zn at 2.63 Å", "Zn2": "8 Zn (2 at 2.63 and 6 at 3.00 Å) and 6 Ag at 2.84 Å", "Zn3": "1 Pd at 2.61 Å, 5 Ag at 2.62 to 2.87 Å and 4 Zn (2 at 2.82 and 2 at 3.00 Å)"}, "lowest_mixture_of_other_formulas": [{"formula": "Ag6Zn7", "space_group": "R-3m", "share_of_atoms": 0.765, "formation_energy_eV_per_atom": -0.052, "structure_is_from": "Alexandria"}, {"formula": "PdZn3", "space_group": "I4/mmm", "share_of_atoms": 0.235, "formation_energy_eV_per_atom": -0.376, "structure_is_from": "the Materials Project"}], "energy_above_that_mixture_meV_per_atom": 95}, "notes_on_the_results": {"notes": ["No lower state came from starting with parallel spins."]}, "run_times": {"relaxation_and_ground_state": ["The learned potential PET-MAD, first guess at the structure, which DFT may not use (17 atoms): 14 s on 4 vCPUs (Intel Xeon).", "r²SCAN single point, 2 runs (17 atoms): 17 s (175 k-points, light settings) and 20 s (45 k-points, spin-polarised) on 4 vCPUs (Intel Xeon).", "r²SCAN single point, 3 runs (17 atoms): from 16 s (175 k-points, spin-polarised, light settings) to 17 s (490 k-points) on 16 vCPUs (Intel Xeon), summing to 50 s.", "r²SCAN relaxation, 2 runs (17 atoms): 11 s (175 k-points, 5 steps) and 23 s (490 k-points, 4 steps) on 16 vCPUs (Intel Xeon).", "r²SCAN single point with band energies (17 atoms, 200 k-points, bands at 120 k-points): 37 s on 16 vCPUs (Intel Xeon).", "Together these used 36 vCPU-minutes."]}}